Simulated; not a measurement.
{"formula": "ZrRu", "space_group": "Pm-3m", "property": "relaxed structure and ground state", "method": {"name": "vdW-DF2", "program": "VASP 6.6.1", "in_general": "The crystal is relaxed with density functional theory in VASP, a plane-wave PAW code, using vdW-DF2, a nonlocal van der Waals functional, with spin. DFT starts from a learned potential's guess (PET-MAD or PET-OMat) where that lies near the starting structure, and from the starting structure too where the guess goes far. A few collinear magnetic orders are tried wherever a moment survives, and the relaxation keeps the starting symmetry unless such an order lowers it. All this is at 0 K, for perfectly ordered crystals, without zero-point energy, spin–orbit coupling or a Hubbard U. VASP gives the energies, forces and stresses, and our own optimiser moves the atoms and the cell, with the stress corrected for the finite cutoff."}, "structure": {"cell": {"a": 3.34}, "sites": [["Zr", "1a", 0, 0, 0], ["Ru", "1b", 0.5, 0.5, 0.5]], "relaxed_in": "vdW-DF2", "starting_structure": "a measured one from the Crystallography Open Database", "before_relaxation": {"space_group": "Pm-3m", "cell": {"a": 3.25}, "sites": [["Zr", "1a", 0, 0, 0], ["Ru", "1b", 0.5, 0.5, 0.5]]}}, "values": {"volume_Å3_per_atom": 18.64, "density_g_per_cm3": 8.57, "formation_energy_eV_per_atom": -0.714, "band_gap_eV": 0.0, "magnetic_order": "none"}, "measured": ["Measured at an unlisted temperature: a = 3.250 Å (Zeitschrift für Metallkunde 54, 455, 1963; COD 1539013). The relaxed volume is 8.5% larger."], "notes_on_the_results": {"notes": ["Relaxed ZrRu: space group Pm-3m, 2 atoms in the primitive cell, 18.64 Å³ per atom, 8.57 g/cm³", "Neighbours: Zr has 8 Ru at 2.89 Å and 6 Zr at 3.34 Å. Ru has 8 Zr at 2.89 Å and 6 Ru at 3.34 Å.", "Formation energy: −0.714 eV per atom, from hcp Zr (space group P6_3/mmc) and hcp Ru (space group P6_3/mmc).", "Magnetism: no moments. No lower state came from starting with parallel spins.", "Band gap (vdW-DF2): none, so it is a metal. The density of states at the Fermi level, averaged over about 0.1 eV, is 0.31 per eV per atom."]}, "run_times": {"this_calculation": ["VASP, vdW-DF2 single point, 3 runs (2 atoms, light settings): from 16 s (128 k-points, spin-polarised) to 88 s (11×11×11 k-mesh) on 16 vCPUs, summing to 2.1 min.", "The learned potential PET-OMat, finite-difference Hessian to precondition DFT's relaxation, 2 runs (2 atoms): 8 s each on 4 vCPUs (AMD EPYC).", "VASP, vdW-DF2 relaxation, 2 runs (2 atoms, 3 steps): 41 s (1,372 k-points) and 60 s (2,916 k-points) on 16 vCPUs (AMD EPYC).", "VASP, vdW-DF2 single point with band energies (2 atoms, 1,372 k-points, bands at 118 k-points): 21 s on 16 vCPUs (AMD EPYC).", "Together these used 67 vCPU-minutes."]}}